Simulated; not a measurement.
{"formula": "Ca3BiSb", "space_group": "Pmmn", "property": "infrared spectrum", "method": {"name": "r²SCAN+rVV10, from the harmonic vibrations at Γ and the Born charges, with the response to a field in r²SCAN", "program": "dft", "known_error": "In our tests of r²SCAN on 200 measured infrared and Raman lines of 41 crystals, half of the frequencies were within 1.6% and nine in ten within 7%, soft ones worst, but no intensity was compared with a measurement."}, "notes": ["By symmetry, the optical modes are 5Ag + B1g + 4B2g + 5B3g, seen in Raman spectra alone; 4B1u + 4B2u + 3B3u, seen in infrared spectra alone; and Au, seen in neither.", "Only a few kinds of bond are examined in naming a mode's motion, so it may also stretch others.", "The lines are at their harmonic, transverse frequencies, and a negative one is imaginary. Stability away from Γ wasn't calculated. Intensities are areas, averaged over directions and for a mole of the formula as it's written. A relative one has the largest as 100, and is null where symmetry forbids the line. Brackets give the direction of the field that is absorbed. Only the main shares of the kinetic energy are given.", "The values leave out spin–orbit coupling.", "The remaining notes are on the crystal's structure and ground state.", "Without spin–orbit coupling, the gap in r²SCAN+rVV10 of a compound of Pb, Bi or Po can be far wider than the real one, as it is in PbTe and Bi₂Te₃.", "With spin–orbit coupling a gap in r²SCAN+rVV10 is usually too narrow, so it needn't be nearer the real one than the gap without."], "caution": "Some of these results are doubtful; see the notes after them.", "values": {"infrared_active_lines": 11, "strongest_line_cm-1": null, "as_calculated_for_the_unstable_structure": {"strongest_line_cm-1": 168, "its_intensity_km_per_mol": 407, "total_intensity_km_per_mol": 1395, "highest_polar_longitudinal_frequency_cm-1": 241, "lines": [{"frequency_cm-1": -36, "symmetry": "B2u (∥ b)", "relative_intensity": 43, "raman_active": false, "kinetic_energy": "Ca 81%, Bi 19%"}, {"frequency_cm-1": -21, "symmetry": "B3g", "relative_intensity": null, "raman_active": true, "kinetic_energy": "Ca 65%, Bi 31%"}, {"frequency_cm-1": 54, "symmetry": "Ag", "relative_intensity": null, "raman_active": true, "kinetic_energy": "Bi 82%"}, {"frequency_cm-1": 59, "symmetry": "B3g", "relative_intensity": null, "raman_active": true, "kinetic_energy": "Bi 61%, Ca 38%"}, {"frequency_cm-1": 64, "symmetry": "B2g", "relative_intensity": null, "raman_active": true, "kinetic_energy": "Bi 66%, Sb 20%"}, {"frequency_cm-1": 69, "symmetry": "B3u (∥ a)", "relative_intensity": 2, "raman_active": false, "kinetic_energy": "Sb 46%, Bi 39%, Ca 15%"}, {"frequency_cm-1": 76, "symmetry": "B2g", "relative_intensity": null, "raman_active": true, "kinetic_energy": "Sb 57%, Bi 24%, Ca 19%"}, {"frequency_cm-1": 76, "symmetry": "B2u (∥ b)", "relative_intensity": 0, "raman_active": false, "kinetic_energy": "Sb 42%, Bi 33%, Ca 25%"}, {"frequency_cm-1": 85, "symmetry": "B1u (∥ c)", "relative_intensity": 11, "raman_active": false, "kinetic_energy": "Bi 51%, Sb 27%, Ca 22%"}, {"frequency_cm-1": 96, "symmetry": "B3g", "relative_intensity": null, "raman_active": true, "kinetic_energy": "Sb 64%, Ca 28%"}, {"frequency_cm-1": 105, "symmetry": "Ag", "relative_intensity": null, "raman_active": true, "kinetic_energy": "Sb 78%"}, {"frequency_cm-1": 120, "symmetry": "B2u (∥ b)", "relative_intensity": 10, "raman_active": false, "kinetic_energy": "Ca 99%", "motion": "stretches Ca–Bi and Ca–Sb"}, {"frequency_cm-1": 135, "symmetry": "Au", "relative_intensity": null, "raman_active": false, "kinetic_energy": "Ca 100%", "motion": "stretches Ca–Sb and Ca–Bi"}, {"frequency_cm-1": 146, "symmetry": "B1g", "relative_intensity": null, "raman_active": true, "kinetic_energy": "Ca 100%", "motion": "stretches Ca–Sb and Ca–Bi"}, {"frequency_cm-1": 146, "symmetry": "B3g", "relative_intensity": null, "raman_active": true, "kinetic_energy": "Ca 91%", "motion": "stretches Ca–Sb"}, {"frequency_cm-1": 157, "symmetry": "B1u (∥ c)", "relative_intensity": 90, "raman_active": false, "kinetic_energy": "Ca 57%, Sb 43%", "motion": "stretches Ca–Sb"}, {"frequency_cm-1": 162, "symmetry": "B3g", "relative_intensity": null, "raman_active": true, "kinetic_energy": "Ca 78%, Sb 22%", "motion": "stretches Ca–Sb"}, {"frequency_cm-1": 165, "symmetry": "B2g", "relative_intensity": null, "raman_active": true, "kinetic_energy": "Ca 79%, Sb 21%", "motion": "stretches Ca–Sb and Ca–Bi"}, {"frequency_cm-1": 168, "symmetry": "B3u (∥ a)", "relative_intensity": 100, "raman_active": false, "kinetic_energy": "Ca 71%, Sb 27%", "motion": "stretches Ca–Sb"}, {"frequency_cm-1": 169, "symmetry": "B2u (∥ b)", "relative_intensity": 59, "raman_active": false, "kinetic_energy": "Ca 69%, Sb 31%", "motion": "stretches Ca–Sb"}, {"frequency_cm-1": 175, "symmetry": "Ag", "relative_intensity": null, "raman_active": true, "kinetic_energy": "Ca 92%", "motion": "stretches Ca–Sb"}, {"frequency_cm-1": 188, "symmetry": "B3u (∥ a)", "relative_intensity": 12, "raman_active": false, "kinetic_energy": "Ca 87%", "motion": "stretches Ca–Bi"}, {"frequency_cm-1": 189, "symmetry": "Ag", "relative_intensity": null, "raman_active": true, "kinetic_energy": "Ca 97%", "motion": "stretches Ca–Sb and Ca–Bi"}, {"frequency_cm-1": 190, "symmetry": "B2g", "relative_intensity": null, "raman_active": true, "kinetic_energy": "Ca 88%", "motion": "stretches Ca–Bi"}, {"frequency_cm-1": 212, "symmetry": "B1u (∥ c)", "relative_intensity": 12, "raman_active": false, "kinetic_energy": "Ca 95%", "motion": "stretches Ca–Sb and Ca–Bi"}, {"frequency_cm-1": 233, "symmetry": "Ag", "relative_intensity": null, "raman_active": true, "kinetic_energy": "Ca 93%", "motion": "stretches Ca–Sb and Ca–Bi"}, {"frequency_cm-1": 240, "symmetry": "B1u (∥ c)", "relative_intensity": 1, "raman_active": false, "kinetic_energy": "Ca 99%", "motion": "stretches Ca–Sb"}]}}, "structure": {"origin_choice": 2, "cell": {"a": 4.706, "b": 7.545, "c": 9.397}, "sites": [["Ca", "2a", 0.25, 0.25, 0.0648], ["Ca", "4e", 0.25, 0.0154, 0.6735], ["Bi", "2b", 0.25, 0.75, 0.1477], ["Sb", "2a", 0.25, 0.25, 0.3949]], "relaxed_in": "r²SCAN+rVV10", "starting_structure": "a calculated one from the Alexandria database"}, "ground_state": {"method": "r²SCAN+rVV10", "program": "dft", "energy_above_hull_meV_per_atom": 23, "magnetic_order": "none"}, "notes_on_the_results": {"notes": ["The second strongest line, at 157 cm⁻¹, is 90% as strong as the strongest, so a small error could make them change places. No line or strength counts as a value, since the structure is unstable.", "The Born charges, as means over directions and each element's atoms, are 2.11 for Ca, −3.03 for Bi and −3.28 for Sb. A line's dipole needn't follow from the mean Born charges, since their principal values run from 1.32 to 2.50 for Ca.", "An imaginary frequency means that in r²SCAN+rVV10 the crystal would distort along that vibration. Moving the atoms along the vibration at 36i cm⁻¹ would lower the space group to Pmn2_1."]}, "run_times": {"this_property": ["r²SCAN+rVV10 finite-difference Γ-point phonons with their ground state, 2 runs (10 atoms): 64 s (72 k-points) and 3.2 min (280 k-points) on 16 vCPUs (AMD EPYC).", "r²SCAN DFPT permittivity and Born charges with their ground state (10 atoms, 72 k-points, 324-point k-mesh for the density and further k-points of its own for the field's response): 98 s on 16 vCPUs (AMD EPYC).", "Together these used 94 vCPU-minutes."]}}